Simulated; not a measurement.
{"property": "formation energy and charge levels of a defect in a 2D semiconductor or insulator", "host": "monolayer SnS₂ (1T)", "formula": "SnS2", "defect": "C on a site of S beside C on a site of S in the same plane of atoms", "symbol": "C_S–C_S", "series": ["Atoms on a site of S, beside another of the same in the same plane of atoms, in monolayer SnS₂, with what is put in changing", "Monolayers with C on the site of an anion beside C on the site of an anion in the same plane of atoms, with the host changing"], "method": "Plane-wave PAW DFT in our DFT code, on a free-standing monolayer that repeats only in its plane, with no symmetry and no vibrations. r²SCAN+rVV10 made 87 rough relaxations in a cell of 36 sites at one k-point, from different sites, remade bonds, random moves and net spins, and from the lowest neutral shapes among 120 relaxations in a learned potential. The search had no starts from the learned potential PET-MAD. In 3,051 other cases its starts gave a neutral form over 0.1 eV (4% of a typical gap) below the other first starts' in 1.0%, and such a form of another defect in 2.4%. That test covered only neutral states. r²SCAN+rVV10 relaxed the lowest few at each charge in the main cell of 108 sites at Γ, and HSE06, which has no dispersion here, relaxed the lowest few of those, and each charge's shape at the next. r²SCAN+rVV10 also tried HSE06's lowest. rev-vdW-DF2 relaxed only r²SCAN+rVV10's lowest, or failing that HSE06's. Each of these three functionals has its own lattice, which is held. Forces were brought under 0.025 eV/Å. The charges from −2 to +2 were tried. The screened hybrid is a single point on HSE06's structure. It is r²SCAN with a share of exact exchange that follows the sheet's calculated screening, from 13% at short range to 100% at long range. Spin–orbit coupling is only in the values that name it, which are single points with any moment along the normal. Each listed charge's lowest state in the main cell was tested by our DFT code's search for lower electronic states. A charged cell is corrected to a lone defect by our own form of the dielectric-slab correction (after Komsa and others, Phys. Rev. X 4, 031044), with r²SCAN+rVV10's static polarisabilities and the far atoms' potentials.", "lab_check_and_known_error": "This kind missed its lab check for levels, sites and ionisation energies, and passed it for the type of doping. The levels were measured by tunnelling in Mo and W dichalcogenides on substrates, while these sheets are free, and are themselves uncertain by 0.1 to 0.35 eV. With spin–orbit shifts added, HSE06's one-electron levels missed 21 measured depths by 0.30 eV on average (14% of the gap, against a mark of 10%), mostly by being shallower, and ordered 87% of clearly different pairs rightly. Its charge transition levels missed 12 by 0.29 eV (15%), the screened hybrid's by 0.27 (14%), and both ordered only 55% rightly. HSE06 had the measured type of doping in 24 of 26 cases, and the site, shape or spin in 10 of 14, some of them measured on thicker crystals, and two hosts' ionisation energies missed by 3% on average. Before doubtful measurements were set aside those were 25 of 29, 10 of 15 and, for three hosts, 6%. No formation energy was checked against a measurement. In r²SCAN+rVV10, and mostly in Mo and W dichalcogenides, a cell about twice as large moved formation energies and levels by 0.02 eV on average (under 1% of the mean energy or gap), though a shallow carrier's can move by 0.2. In that functional VASP repeated 49 formation energies to 0.02 eV on average (0.7% of their mean size), and 99 levels to under 0.01 eV (0.3% of the gap). In 59 cases from across this kind, a search with three times the starts found an HSE06 state that was over 0.1 eV lower (4% of a typical gap) at 10 of 195 charges, by up to 0.85 eV, though at none in a Mo or W dichalcogenide.", "definitions": "A defect counts as named while its guests stay near their sites and no other atom leaves its own by most of a bond. Other defects of the same atoms, such as swaps, weren't searched in full. Charge transition levels are thermodynamic, between the lowest shapes and spins found at each charge, and include the weakly screened energy of charging a sheet in vacuum. Of the band gaps, only the screened hybrid's and G₀W₀'s have that energy too, so a level just beyond another method's edge (a negative depth) can be inside a free sheet's gap. The screened hybrid's depths can be a few tenths of an eV too large, as its gap is mostly wider than G₀W₀'s and lacks spin–orbit coupling. A substrate or a dielectric would narrow the gap, and make donors and acceptors shallower. A carrier spreads over the cell if its mean weight on the outer half of the atoms is over 60% of that on all. A charge that is only such a carrier isn't counted, and a method that doesn't hold a charge has no value for its levels. A defect that is positive at mid-gap acts as a donor, and one that is negative as an acceptor, while a neutral one may still be a deep trap. There two charges are given where a level lies within 0.1 eV, and a neutral defect's spread carrier counts as given up. The screening length is 2π times the in-plane polarisability. One-electron levels are Kohn–Sham eigenvalues above that method's valence band, aligned by the far atoms with no charge correction. They're among the ten bands on either side of the last filled one, less those that spread over the cell. Without spin or spin–orbit coupling each holds two electrons. HSE06's solid reservoirs have r²SCAN+rVV10's cells, which are scaled to its own minimum unless they hold layers, chains or molecules. In a limit that is rich in one of the host's elements, the monolayer sets the other's, and no further compound is considered. A method in which the monolayer is unstable against its elements has no such limits. Heights count from the bent sheet, and nearest atoms are in Å from the defect's middle, with z along the normal. Moments are Hirshfeld's. A small v is a vacancy.", "notes": ["In HSE06 and r²SCAN+rVV10 neutral C_S–C_S is metastable, since the same atoms are lower as another defect, which is described at the end. No barrier between them was calculated, and no other neutral value is of that form.", "C_S–C_S(+2) ended with other moments in r²SCAN+rVV10 with spin–orbit coupling than it started with.", "C_S–C_S(0) has another spin within 0.05 eV in HSE06, so its spin is undecided.", "C_S–C_S(-2) has another spin within 0.05 eV in HSE06, so its spin is undecided.", "At the charge +1 the atoms ended as another defect than HSE06's, or didn't settle, in r²SCAN+rVV10, rev-vdW-DF2 and r²SCAN+rVV10 with spin–orbit coupling, so those values are left out.", "The charge +3 wasn't tried, and may be stable too.", "In HSE06 the charge +2 isn't listed as stable, since it's the lowest only at Fermi levels where the perfect sheet itself traps carriers, or within 0.05 eV of those.", "In the screened hybrid the charge +2 is stable over less than 0.15 eV, which is within the method's error.", "In HSE06 the charge -1 is stable over less than 0.15 eV, which is within the method's error."], "host_values": {"lattice_constants_Å": {"HSE06": [3.66], "r²SCAN+rVV10": [3.655], "rev-vdW-DF2": [3.683]}, "bonds_in_HSE06_Å": {"Sn–S": [2.56]}, "band_gap_eV": {"HSE06": 2.52, "screened hybrid": 3.58, "r²SCAN+rVV10": 1.95, "rev-vdW-DF2": 1.48, "r²SCAN+rVV10 with spin–orbit coupling": 1.96, "G₀W₀ from r²SCAN, on HSE06's structure": 3.38}, "valence_band_from_the_vacuum_eV": {"HSE06": -7.44, "screened hybrid": -8.03, "r²SCAN+rVV10": -7.11, "rev-vdW-DF2": -6.95, "r²SCAN+rVV10 with spin–orbit coupling": -7.11}, "static_screening_length_in_r²SCAN+rVV10_Å": 46.2, "carriers_trapped_by_the_perfect_sheet": {"about": "In the same cells and methods, the sheet with no defect was searched for a pair of holes or of electrons that traps itself, from joined atoms and broken bonds, and in HSE06 for a single carrier, from a few distortions. A positive depth means that they are lower trapped than in the band, and a negative one that the state is metastable. No barrier to trapping was calculated, and none of this was checked against a measurement.", "states": [{"carriers": "two holes", "structure_in_HSE06": "Of the host's atoms, these have drawn together: S–S from 3.66 to 2.11 Å. Of the host's atoms, these have drawn apart: S–Sn from 2.56 to 3.73 Å and S–Sn from 2.56 to 3.74 Å. The sheet bends by 0.2 Å across the cell.", "transition": "(+2/0)", "above_the_valence_band_eV": {"HSE06": 0.08, "screened hybrid": 0.51, "r²SCAN+rVV10": -0.37}}]}, "formation_energy_eV_per_formula_unit": {"HSE06": -1.36, "r²SCAN+rVV10": -1.38, "rev-vdW-DF2": -1.11}}, "formation_energy_when_neutral_eV": {"caution": "Some of these results are doubtful; see the notes after them.", "from graphite and α-S": {"HSE06": 9.35, "r²SCAN+rVV10": 9.46, "rev-vdW-DF2": 8.69}, "on the two limits": "They are lower bounds, since a guest's own compounds with the host's elements may form first, which can raise them by several eV.", "Sn-rich, with C from graphite": {"HSE06": 7.99, "r²SCAN+rVV10": 8.08, "rev-vdW-DF2": 7.58}, "S-rich, with C from graphite": {"HSE06": 9.35, "r²SCAN+rVV10": 9.46, "rev-vdW-DF2": 8.69}, "notes_on_the_results": {"caution": ["At the charge 0 the same atoms were 2.3 eV lower as another defect, in HSE06, which isn't counted."]}}, "energy_to_part_it_into_its_two_neutral_defects_eV": {"HSE06": 0.65, "r²SCAN+rVV10": 0.65, "rev-vdW-DF2": 0.47}, "charge_with_the_Fermi_level_at_mid_gap": {"HSE06": "+1", "screened hybrid": "+1"}, "charges_stable_within_the_gap": {"HSE06": [1, 0, -1], "screened hybrid": [2, 1, 0, -1, -2]}, "charge_transition_levels": [{"transition": "(+2/+1)", "caution": "Some of these results are doubtful; see the notes after them.", "from_the_vacuum_eV": {"HSE06": -7.33, "screened hybrid": -7.39}, "above_the_valence_band_eV": {"HSE06": 0.11, "screened hybrid": 0.64}, "below_the_conduction_band_eV": {"HSE06": 2.41, "screened hybrid": 2.95}, "notes_on_the_results": {"caution": ["In HSE06 and the screened hybrid the perfect sheet's own level for trapped holes is deeper than this one or within 0.2 eV of it, so in this step the defect holds them little better, if at all. At the charge +2 the same atoms were 1.4 eV lower as another defect, in HSE06, which isn't counted. At the charge +1 the same atoms were 0.4 eV lower as another defect, in HSE06, which isn't counted."]}}, {"transition": "(+1/0)", "caution": "Some of these results are doubtful; see the notes after them.", "from_the_vacuum_eV": {"HSE06": -5.59, "screened hybrid": -5.68}, "above_the_valence_band_eV": {"HSE06": 1.85, "screened hybrid": 2.35}, "below_the_conduction_band_eV": {"HSE06": 0.67, "screened hybrid": 1.24}, "notes_on_the_results": {"caution": ["At the charge +1 the same atoms were 0.4 eV lower as another defect, in HSE06, which isn't counted. At the charge 0 the same atoms were 2.3 eV lower as another defect, in HSE06, which isn't counted."]}}, {"transition": "(0/-1)", "caution": "Some of these results are doubtful; see the notes after them.", "from_the_vacuum_eV": {"HSE06": -5.04, "screened hybrid": -5.19, "r²SCAN+rVV10": -5.19, "rev-vdW-DF2": -4.99, "r²SCAN+rVV10 with spin–orbit coupling": -5.19}, "above_the_valence_band_eV": {"HSE06": 2.41, "screened hybrid": 2.83, "r²SCAN+rVV10": 1.92, "rev-vdW-DF2": 1.96, "r²SCAN+rVV10 with spin–orbit coupling": 1.92}, "below_the_conduction_band_eV": {"HSE06": 0.12, "screened hybrid": 0.75, "r²SCAN+rVV10": 0.03, "rev-vdW-DF2": -0.48, "r²SCAN+rVV10 with spin–orbit coupling": 0.03}, "notes_on_the_results": {"caution": ["At the charge 0 the same atoms were 2.3 eV lower as another defect, in HSE06, which isn't counted. At the charge -1 the same atoms were 0.2 eV lower as another defect, in HSE06, which isn't counted."]}}, {"transition": "(-1/-2)", "caution": "Some of these results are doubtful; see the notes after them.", "from_the_vacuum_eV": {"HSE06": -4.6, "screened hybrid": -4.85, "r²SCAN+rVV10": -4.79, "rev-vdW-DF2": -4.49, "r²SCAN+rVV10 with spin–orbit coupling": -4.79}, "above_the_valence_band_eV": {"HSE06": 2.84, "screened hybrid": 3.17, "r²SCAN+rVV10": 2.32, "rev-vdW-DF2": 2.45, "r²SCAN+rVV10 with spin–orbit coupling": 2.32}, "below_the_conduction_band_eV": {"HSE06": -0.32, "screened hybrid": 0.41, "r²SCAN+rVV10": -0.37, "rev-vdW-DF2": -0.97, "r²SCAN+rVV10 with spin–orbit coupling": -0.37}, "notes_on_the_results": {"caution": ["At the charge -1 the same atoms were 0.2 eV lower as another defect, in HSE06, which isn't counted."]}}], "agreement_of_the_methods": "HSE06, r²SCAN+rVV10 and rev-vdW-DF2 agree on the sign of the formation energy from the elements, and span 0.77 eV, or 8% of the largest. HSE06 and screened hybrid agree on its charge at mid-gap. From the vacuum, the 2 functionals' (+2/+1) levels span 0.06 eV, or 2% of HSE06's gap. From the vacuum, the 2 functionals' (+1/0) levels span 0.09 eV, or 4% of HSE06's gap. From the vacuum, the 4 functionals' (0/-1) levels span 0.20 eV, or 8% of HSE06's gap. From the vacuum, the 4 functionals' (-1/-2) levels span 0.36 eV, or 14% of HSE06's gap.", "states": [{"charge": 2, "method": "HSE06", "net_spin_μB": 2, "structure": "One C lies 2.27 Å inwards and 0.96 Å sideways from a site of S, with 2 S at 1.73 and 1.78 Å and 2 Sn at 2.24 and 2.35 Å. From it, that site's other neighbours are 1 Sn at 3.31 Å. One C lies 0.49 Å inwards and 0.26 Å sideways from a site of S, with 3 Sn at 2.10, 2.17 and 2.19 Å. The two sites are 3.66 Å apart, in one plane of atoms. Of the host's atoms, these have drawn apart: S–Sn from 2.56 to 3.02 Å, S–Sn from 2.56 to 3.07 Å, S–Sn from 2.56 to 3.12 Å and S–Sn from 2.56 to 3.72 Å. The sheet bends by 0.3 Å across the cell. The C and the other C are 3.50 Å apart.", "largest_moments_μB": ["C 0.75", "S 0.44", "Sn 0.13", "C 0.11", "S 0.11", "S 0.08", "S 0.08"], "Bader_charges_e": ["C -0.82", "C -1.08"], "one_electron_levels_in_the_gap_eV": {"HSE06": ["0.01: up, filled, 68% on S, 24% on C, 8% on Sn", "0.27: up, filled, 69% on S, 18% on C, 13% on Sn", "0.08: down, filled, 77% on S, 14% on C, 9% on Sn", "0.17: down, filled, 74% on S, 17% on C, 10% on Sn", "1.44: down, empty, 67% on S, 19% on Sn, 14% on C"], "r²SCAN+rVV10 with spin–orbit coupling": ["0.04 (×3): filled", "0.17: filled", "0.28: filled", "0.85: empty", "1.83: empty"]}, "charge_correction_eV": 2.4, "nearest_atoms": ["C 0.38 -0.55 -0.94", "C -1.11 1.99 0.96", "S 0.48 0.84 -1.97", "S -0.35 -1.97 -1.74", "Sn -1.33 -0.02 0.42", "Sn 0.60 2.91 0.00", "Sn -2.91 2.92 0.15", "Sn 2.64 -0.46 -0.32", "Sn 0.92 -3.81 -0.65", "S -1.17 4.00 -1.49", "S -2.95 0.62 -1.34", "S 2.82 -2.60 -1.77", "S 2.41 1.53 1.21", "S -0.90 -4.46 1.08", "S 0.73 4.96 1.47", "S -2.81 -1.51 1.61", "S 4.27 -1.49 1.28", "S 2.47 -4.56 1.14", "S -2.94 5.02 1.55", "S -4.75 1.74 1.56"]}, {"charge": 1, "method": "HSE06", "net_spin_μB": 1, "structure": "One C lies 2.08 Å inwards and 0.94 Å sideways from a site of S, with 2 S at 1.81 Å and 2 Sn at 2.17 and 2.24 Å. From it, that site's other neighbours are 1 Sn at 3.27 Å. One C lies 0.46 Å inwards and 0.30 Å sideways from a site of S, with 3 Sn at 2.10, 2.16 and 2.18 Å. The two sites are 3.65 Å apart, in one plane of atoms. Of the host's atoms, these have drawn apart: S–Sn from 2.56 to 3.07 Å, S–Sn from 2.56 to 3.13 Å and S–Sn from 2.56 to 3.65 Å. The sheet bends by 0.3 Å across the cell. The C and the other C are 3.48 Å apart.", "largest_moments_μB": ["C 0.72", "S 0.08", "Sn 0.05"], "Bader_charges_e": ["C -0.81", "C -1.10"], "one_electron_levels_in_the_gap_eV": {"HSE06": ["0.05: up, filled, 86% on S, 8% on Sn, 7% on C", "0.15: up, filled, 53% on S, 39% on C, 8% on Sn", "0.18: up, filled, 73% on S, 18% on C, 9% on Sn", "0.67: up, filled, 72% on S, 14% on C, 14% on Sn", "0.06: down, filled, 91% on S, 8% on Sn", "0.12: down, filled, 77% on S, 13% on C, 9% on Sn", "0.33: down, filled, 68% on S, 21% on C, 10% on Sn", "0.70: down, filled, 71% on S, 15% on C, 14% on Sn"]}, "charge_correction_eV": 0.6, "nearest_atoms": ["C 0.39 -0.58 -0.74", "C -1.12 2.02 1.01", "S -0.33 -1.96 -1.66", "S 0.54 0.86 -1.86", "Sn -1.30 -0.01 0.52", "Sn -2.90 2.92 0.16", "Sn 0.59 2.81 -0.10", "Sn 2.58 -0.48 -0.30", "Sn 0.96 -3.80 -0.71", "S -1.20 4.01 -1.52", "S -2.91 0.61 -1.28", "S 2.87 -2.63 -1.83", "S 0.73 4.92 1.42", "S 2.44 1.56 1.23", "S -0.89 -4.49 1.07", "S 4.29 -1.51 1.27", "S -2.94 5.04 1.55", "S 2.47 -4.56 1.12", "S -2.84 -1.52 1.65", "S -4.76 1.76 1.59"]}, {"charge": 0, "method": "HSE06", "net_spin_μB": 2, "structure": "One C lies 2.04 Å inwards and 0.94 Å sideways from a site of S, with 2 S at 1.80 and 1.83 Å and 2 Sn at 2.18 and 2.25 Å. From it, that site's other neighbours are 1 Sn at 3.30 Å. One C lies 0.46 Å inwards and 0.32 Å sideways from a site of S, with 3 Sn at 2.10 and 2.17 (×2) Å. The two sites are 3.66 Å apart, in one plane of atoms. Of the host's atoms, these have drawn apart: S–Sn from 2.56 to 3.08 Å, S–Sn from 2.56 to 3.15 Å and S–Sn from 2.56 to 3.32 Å. The sheet bends by 0.3 Å across the cell. The C and the other C are 3.45 Å apart.", "largest_moments_μB": ["C 0.72", "Sn 0.26", "S 0.14", "S 0.14", "S 0.10", "S 0.09", "S 0.08"], "Bader_charges_e": ["C -0.81", "C -1.11"], "one_electron_levels_in_the_gap_eV": {"HSE06": ["0.03: up, filled, 89% on S, 8% on Sn", "0.16 (×2): up, filled, 63% on S, 29% on C, 8% on Sn", "0.63: up, filled, 73% on S, 15% on Sn, 12% on C", "1.62: up, filled, 64% on S, 33% on Sn", "0.15: down, filled, 77% on S, 14% on C, 9% on Sn", "0.32: down, filled, 69% on S, 21% on C, 10% on Sn", "0.71: down, filled, 71% on S, 15% on C, 14% on Sn", "2.34: down, empty, 63% on S, 35% on Sn"], "r²SCAN+rVV10 with spin–orbit coupling": ["0.14 (×2): filled", "0.18: filled", "0.29: filled", "0.62: filled", "0.68: filled", "1.48: filled", "1.78: empty"]}, "nearest_atoms": ["C 0.37 -0.59 -0.65", "C -1.12 2.04 1.02", "S -0.32 -1.99 -1.56", "S 0.59 0.82 -1.80", "Sn -1.33 0.00 0.57", "Sn -2.90 2.91 0.15", "Sn 0.59 2.81 -0.08", "Sn 2.57 -0.50 -0.20", "Sn 0.93 -3.84 -0.51", "S -1.18 4.00 -1.52", "S -2.90 0.63 -1.28", "S 2.82 -2.65 -1.70", "S 0.74 4.93 1.42", "S 2.44 1.58 1.29", "S -2.93 5.04 1.54", "S -0.84 -4.61 1.15", "S 4.31 -1.51 1.36", "S -2.89 -1.47 1.65", "S 2.54 -4.62 1.23", "S -4.75 1.75 1.58"], "next_states_found": [{"higher_by_eV": {"HSE06": 0.0}, "net_spin_μB": 0, "structure": "One C lies 2.05 Å inwards and 0.94 Å sideways from a site of S, with 2 S at 1.80 and 1.83 Å and 2 Sn at 2.18 and 2.25 Å. From it, that site's other neighbours are 1 Sn at 3.30 Å. One C lies 0.46 Å inwards and 0.32 Å sideways from a site of S, with 3 Sn at 2.10, 2.16 and 2.18 Å. The two sites are 3.66 Å apart, in one plane of atoms. Of the host's atoms, these have drawn apart: S–Sn from 2.56 to 3.08 Å, S–Sn from 2.56 to 3.15 Å and S–Sn from 2.56 to 3.33 Å. The sheet bends by 0.3 Å across the cell. The C and the other C are 3.46 Å apart. Its moments are opposed (a broken-symmetry state), so this isn't a true gap between multiplets."}, {"higher_by_eV": {"HSE06": 0.0}, "net_spin_μB": 0, "structure": "One C lies 2.00 Å inwards and 0.90 Å sideways from a site of S, with 2 S at 1.80 and 1.85 Å and 2 Sn at 2.17 and 2.24 Å. From it, that site's other neighbours are 1 Sn at 3.22 Å. One C lies 0.22 Å inwards and 0.36 Å sideways from a site of S, with 3 Sn at 2.09 and 2.17 (×2) Å. The two sites are 3.66 Å apart, in one plane of atoms. Of the host's atoms, these have drawn together: Sn–Sn from 3.66 to 3.18 Å. Of the host's atoms, these have drawn apart: S–Sn from 2.56 to 3.11 Å, S–Sn from 2.56 to 3.16 Å and S–Sn from 2.56 to 3.29 Å. The sheet bends by 0.3 Å across the cell. The C and the other C are 3.63 Å apart."}]}, {"charge": -1, "method": "HSE06", "net_spin_μB": 1, "structure": "One C lies 0.46 Å inwards and 0.12 Å sideways from a site of S, with 3 Sn at 2.13 and 2.17 (×2) Å. One C lies 1.44 Å inwards and 0.45 Å sideways from a site of S, with 1 S at 1.89 Å and 3 Sn at 2.14, 2.16 and 2.28 Å. The two sites are 3.65 Å apart, in one plane of atoms. Of the host's atoms, these have drawn apart: S–Sn from 2.56 to 3.58 Å. The sheet bends by 0.3 Å across the cell. The C and the other C are 3.52 Å apart.", "largest_moments_μB": ["C 0.72", "S 0.08"], "Bader_charges_e": ["C -1.11", "C -1.06"], "one_electron_levels_in_the_gap_eV": {"HSE06": ["0.11 (×2): up, filled, 80% on S, 12% on C, 8% on Sn", "0.17: up, filled, 63% on S, 30% on C, 7% on Sn", "0.42: up, filled, 88% on S, 7% on Sn, 5% on C", "0.55: up, filled, 70% on S, 18% on C, 11% on Sn", "0.82: up, filled, 64% on S, 23% on C, 13% on Sn", "0.12 (×2): down, filled, 88% on S, 8% on Sn", "0.20: down, filled, 74% on S, 16% on C, 10% on Sn", "0.43: down, filled, 91% on S, 7% on Sn", "0.60: down, filled, 70% on S, 18% on C, 12% on Sn", "0.83: down, filled, 62% on S, 24% on C, 14% on Sn"], "r²SCAN+rVV10 with spin–orbit coupling": ["0.12 (×4): filled", "0.21 (×2): filled", "0.49 (×2): filled", "0.57 (×2): filled", "0.80 (×2): filled"]}, "charge_correction_eV": 0.58, "nearest_atoms": ["C 1.18 -2.06 1.04", "C -0.44 0.86 -0.07", "S 0.69 0.33 -1.49", "Sn -0.69 -1.17 0.56", "Sn 1.07 2.40 0.11", "Sn 2.76 -0.94 0.04", "Sn 1.13 -4.04 0.13", "Sn -2.33 1.98 -0.69", "S -0.54 3.51 -1.72", "S -0.81 -2.91 -1.29", "S 2.93 -3.06 -1.49", "S -2.86 -0.02 -2.04", "S -2.49 4.17 1.15", "S -4.19 1.18 1.05", "S 4.71 -1.97 1.46", "S 2.84 1.21 1.50", "S 2.97 -5.18 1.50", "S -0.76 -5.14 1.54", "S 1.03 4.47 1.50", "S -2.78 -1.98 1.52"], "next_states_found": [{"higher_by_eV": {"HSE06": 0.72}, "net_spin_μB": 3, "structure": "One C lies 0.65 Å inwards and 0.05 Å sideways from a site of S, with 3 Sn at 2.19 (×2) and 2.29 Å. One C lies 0.65 Å inwards and 0.05 Å sideways from a site of S, with 3 Sn at 2.19 (×2) and 2.27 Å. The two sites are 3.65 Å apart, in one plane of atoms. The C and the other C are 3.63 Å apart."}]}, {"charge": -2, "method": "HSE06", "net_spin_μB": 2, "structure": "One C lies 0.65 Å inwards from a site of S, with 3 Sn at 2.17 (×2) and 2.18 Å. One C lies 0.64 Å inwards from a site of S, with 3 Sn at 2.17 (×2) and 2.18 Å. The two sites are 3.66 Å apart, in one plane of atoms. The C and the other C are 3.63 Å apart.", "largest_moments_μB": ["C 0.73", "C 0.73", "S 0.12", "Sn 0.08", "S 0.05", "S 0.05"], "Bader_charges_e": ["C -1.10", "C -1.10"], "one_electron_levels_in_the_gap_eV": {"HSE06": ["0.08: up, filled, 90% on S, 8% on Sn", "0.15: up, filled, 92% on S, 8% on Sn", "0.20: up, filled, 92% on S, 8% on Sn", "0.31: up, filled, 84% on S, 8% on C, 8% on Sn", "0.44 (×2): up, filled, 68% on S, 22% on C, 10% on Sn", "0.57: up, filled, 51% on C, 42% on S, 7% on Sn", "0.62 (×2): up, filled, 50% on S, 43% on C, 8% on Sn", "0.12: down, filled, 90% on S, 8% on Sn", "0.16: down, filled, 92% on S, 7% on Sn", "0.23: down, filled, 92% on S, 8% on Sn", "0.43: down, filled, 80% on S, 11% on C, 9% on Sn", "0.64 (×2): down, filled, 66% on S, 23% on C, 12% on Sn", "0.85: down, filled, 55% on S, 33% on C, 12% on Sn"], "r²SCAN+rVV10 with spin–orbit coupling": ["0.10: filled", "0.15 (×2): filled", "0.17: filled", "0.23 (×2): filled", "0.33: filled", "0.45 (×3): filled", "0.62 (×3): filled", "0.66: filled", "0.70: filled", "0.84: filled"]}, "charge_correction_eV": 2.4, "nearest_atoms": ["C 0.91 -1.57 0.70", "C -0.91 1.57 0.70", "Sn 0.89 -3.58 -0.11", "Sn -2.65 2.56 -0.09", "Sn 2.63 -0.57 -0.15", "Sn 0.82 2.57 -0.15", "Sn -0.83 -0.48 -0.05", "S -1.01 -2.68 -1.62", "S -2.83 0.47 -1.61", "S 0.99 0.57 -1.74", "S -0.94 3.83 -1.64", "S 2.84 -2.72 -1.65", "S 2.69 1.55 1.36", "S -0.93 -4.73 1.39", "S -2.73 4.74 1.40", "S 2.74 -4.73 1.39", "S -4.56 1.56 1.40", "S 0.88 4.74 1.38", "S 4.54 -1.61 1.37", "S -2.75 -1.59 1.37"], "next_states_found": [{"higher_by_eV": {"HSE06": 0.0}, "net_spin_μB": 0, "structure": "One C lies 0.64 Å inwards from a site of S, with 3 Sn at 2.17 (×2) and 2.18 Å. One C lies 0.65 Å inwards from a site of S, with 3 Sn at 2.17 (×2) and 2.18 Å. The two sites are 3.66 Å apart, in one plane of atoms. The C and the other C are 3.63 Å apart. Its moments are opposed (a broken-symmetry state), so this isn't a true gap between multiplets."}, {"higher_by_eV": {"HSE06": 0.33}, "net_spin_μB": 0, "structure": "One C lies 0.30 Å inwards and 0.14 Å sideways from a site of S, with 3 Sn at 2.12 (×2) and 2.18 Å. One C lies 1.44 Å inwards and 0.34 Å sideways from a site of S, with 1 S at 1.91 Å and 3 Sn at 2.13, 2.15 and 2.22 Å. The two sites are 3.66 Å apart, in one plane of atoms. Of the host's atoms, these have drawn apart: S–Sn from 2.56 to 3.56 Å and S–Sn from 2.56 to 3.74 Å. The sheet bends by 0.3 Å across the cell. The C and the other C are 3.70 Å apart."}]}], "lowest_neutral_shapes_of_the_search": [{"method": "r²SCAN+rVV10, roughly, in the small cell", "above_the_lowest_eV": 0.0, "net_spin_μB": 0, "structure": "One C lies 2.02 Å inwards and 0.90 Å sideways from a site of S, with 2 S at 1.81 and 1.86 Å and 2 Sn at 2.18 and 2.26 Å. From it, that site's other neighbours are 1 Sn at 3.19 Å. One C lies 0.17 Å inwards and 0.38 Å sideways from a site of S, with 3 Sn at 2.11 and 2.18 (×2) Å. The two sites are 3.66 Å apart, in one plane of atoms. Of the host's atoms, these have drawn together: Sn–Sn from 3.66 to 3.15 Å. Of the host's atoms, these have drawn apart: S–Sn from 2.57 to 3.14 Å, S–Sn from 2.57 to 3.20 Å and S–Sn from 2.57 to 3.40 Å. The sheet bends by 0.2 Å across the cell. The C and the other C are 3.64 Å apart."}, {"method": "r²SCAN+rVV10, roughly, in the small cell", "above_the_lowest_eV": 0.16, "net_spin_μB": 2, "structure": "One C lies 2.04 Å inwards and 0.92 Å sideways from a site of S, with 2 S at 1.80 and 1.83 Å and 2 Sn at 2.18 and 2.27 Å. From it, that site's other neighbours are 1 Sn at 3.23 Å. One C lies 0.41 Å inwards and 0.31 Å sideways from a site of S, with 3 Sn at 2.11, 2.17 and 2.19 Å. The two sites are 3.66 Å apart, in one plane of atoms. Of the host's atoms, these have drawn apart: S–Sn from 2.57 to 3.10 Å, S–Sn from 2.57 to 3.19 Å and S–Sn from 2.57 to 3.31 Å. The sheet bends by 0.2 Å across the cell. The C and the other C are 3.46 Å apart."}, {"method": "r²SCAN+rVV10, roughly, in the small cell", "above_the_lowest_eV": 0.79, "net_spin_μB": 0, "structure": "One C lies 0.93 Å inwards and 0.09 Å sideways from a site of S, with 3 Sn at 2.12, 2.14 and 2.18 Å. One C lies 1.56 Å inwards and 0.52 Å sideways from a site of S, with 1 S at 1.75 Å and 3 Sn at 2.13, 2.34 and 2.40 Å. The two sites are 3.65 Å apart, in one plane of atoms. Of the host's atoms, these have drawn apart: S–Sn from 2.57 to 3.11 Å and S–Sn from 2.57 to 3.18 Å. The sheet bends by 0.2 Å across the cell. The C and the other C are 3.32 Å apart."}, {"method": "r²SCAN+rVV10, roughly, in the small cell", "above_the_lowest_eV": 1.49, "net_spin_μB": 0, "structure": "One C lies 0.79 Å inwards from a site of S, with 3 Sn at 2.22 Å. One C lies 0.80 Å inwards from a site of S, with 3 Sn at 2.22 Å. The two sites are 3.65 Å apart, in one plane of atoms. The C and the other C are 3.60 Å apart."}], "the_same_neutral_atoms_as_another_defect": {"lower_by_eV": {"HSE06": 2.32, "r²SCAN+rVV10": 2.3}, "method": "HSE06", "net_spin_μB": 0, "structure": "One C lies 0.90 Å sideways from a site of S, with 1 C at 1.25 Å and 1 Sn at 2.21 Å. From it, that site's other neighbours are 2 Sn at 2.73 and 3.34 Å. One C lies 0.22 Å inwards and 0.36 Å sideways from a site of S, with 1 C at 1.25 Å and 1 Sn at 2.18 Å. A site of S is empty, and around it Sn–Sn is 3.67, 3.76 and 4.06 Å, against 3.66 Å in the perfect sheet. The two sites are 3.66 Å apart, in one plane of atoms. The sheet bends by 0.2 Å across the cell. The C and the other C are 1.25 Å apart."}, "run_times": ["r²SCAN+rVV10 single point in our DFT code (36 atoms): 12 s on 4 vCPUs (AMD EPYC).", "r²SCAN+rVV10 rough relaxations of the search, up to eight in turn, in our DFT code, 19 runs (36 atoms): 49 to 1,044 s each on 4 vCPUs (AMD EPYC 9755).", "relaxations with a learned potential, and not DFT (36 atoms): 4 s on one shared H100.", "r²SCAN+rVV10 single point in our DFT code, 7 runs (108 atoms): 27 to 156 s each on 16 vCPUs (AMD EPYC, AMD EPYC 9755).", "r²SCAN+rVV10 relaxation in our DFT code, 13 runs (108 atoms): 166 to 418 s each on 16 vCPUs (AMD EPYC 9755).", "HSE06 single point in our DFT code (108 atoms): 14 s on one H100.", "HSE06 relaxation in our DFT code, 22 runs (108 atoms): 13 to 36 s each on one H100.", "r²SCAN+rVV10 search for a lower electronic state in our DFT code, 8 runs (108 atoms): 230 to 385 s each on 16 vCPUs (AMD EPYC 9755).", "HSE06 search for a lower electronic state in our DFT code, 7 runs (108 atoms): 25 to 45 s each on one H100.", "screened hybrid single point in our DFT code (108 atoms): 26 s on one H200.", "screened hybrid single point with a search for a lower electronic state in our DFT code, 5 runs (108 atoms): 71 to 86 s each on one H100.", "rev-vdW-DF2 single point in our DFT code (108 atoms): 23 s on 16 vCPUs (AMD EPYC).", "rev-vdW-DF2 relaxation with a search for a lower electronic state in our DFT code, 5 runs (108 atoms): 280 to 379 s each on 16 vCPUs (AMD EPYC 9755).", "r²SCAN+rVV10 spin–orbit single point in our DFT code (108 atoms): 13 s on one H200.", "r²SCAN+rVV10 spin–orbit single point with a search for a lower electronic state in our DFT code, 5 runs (108 atoms): 24 to 42 s each on one H100."]}